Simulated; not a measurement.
{"formula": "In2S3", "space_group": "P-3m1", "property": "spin–orbit splittings at the band edges", "method": {"name": "r²SCAN with spin–orbit coupling", "program": "dft", "known_error": "In our tests on 11 semiconductors with no atom heavier than tellurium, r²SCAN's split-off energies were typically 5% under the measured ones (in Carrier and Wei, arXiv:cond-mat/0403409), while its gaps are usually too narrow, and its spin splittings have had only one test against measurement (Sakano et al., arXiv:1205.3005)."}, "notes": ["The bands, and so the gap, were made self-consistent with spin–orbit coupling, with no atom moved.", "The crystal has an inversion, which with time reversal keeps every level twofold, so no band's spins are split.", "Coordinates of k are in the reciprocal axes of the conventional cell."], "caution": "The crystal's structure or ground state is in some doubt; see the notes after the results.", "structure": {"cell": {"a": 3.801, "c": 9.056}, "sites": [["In", "2d", "1/3", "2/3", 0.1964], ["S", "1a", 0, 0, 0], ["S", "2d", "1/3", "2/3", 0.669]], "relaxed_in": "r²SCAN+rVV10", "starting_structure": "a calculated one from the Alexandria database"}, "values": {"r²SCAN_gap_without_the_coupling_eV": 0.96, "r²SCAN_gap_with_the_coupling_eV": 0.96, "valence_top_at": "near k = (0.12, 0.13, 0)", "conduction_bottom_at": "M", "valence_spin_splitting_meV": 0, "valence_spin_splitting_coefficient_α_eV_Å": 0, "conduction_spin_splitting_meV": 0, "conduction_spin_splitting_coefficient_α_eV_Å": 0}, "measured": ["Measured on In2S3 (γ, P-3m1): optical gap 1.44 eV (300 K, Sb-doped, absorption).", "Measured on In2S3 (γ, P-3m1): optical gap 1.88 eV (300 K, As-doped, absorption)."], "ground_state": {"method": "r²SCAN+rVV10", "program": "dft", "energy_above_hull_meV_per_atom": 34, "magnetic_order": "none"}, "notes_on_the_results": {"notes": ["Without the coupling, neither edge is a threefold level that lies clear of the other bands, so no split-off energy is given.", "The remaining notes are on the crystal's structure and ground state.", "The crystal lies 34 meV per atom above another structure of this formula, a measured one (COD 4000813) in space group I4_1/amd.", "At its size, the gap in r²SCAN+rVV10 is typically 20 to 40% too narrow, by our tests, and can be under half the real one."]}, "run_times": {"this_property": ["r²SCAN single point, 2 runs (5 atoms): 5 s (72 k-points) and 7 s (400 k-points) on 4 vCPUs (AMD EPYC).", "r²SCAN single point with band energies, 3 runs (5 atoms, 243 k-points): from 5 s (bands at 22 k-points) to 8 s (bands at 140 k-points) on 4 vCPUs (AMD EPYC), summing to 20 s.", "r²SCAN+SOC single point with band energies (5 atoms, 144 k-points, with a search for the band edges over many further k-points): 7 s on 16 vCPUs (AMD EPYC).", "Together these used 4.0 vCPU-minutes."]}}